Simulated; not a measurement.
{"formula": "CaSb2O6", "space_group": "P-31m", "property": "surface energy and band edges", "of": {"face": "(1 0 -1 1)", "termination": "O, with O at 0.22 Å and Sb at 0.61 Å beneath it as cut"}, "method": {"name": "r²SCAN on a slab, with HSE06 for the band edges that are marked so", "program": "dft", "known_error": "In our tests on ten faces, ionisation energies were on average 0.4 eV off in HSE06 and 0.8 in r²SCAN, and up to 1.1 and 1.7 too low (MgO), and seven faces' affinities 0.3 and 0.4 eV off on average, and up to 0.9 and 1.2; the surface energy is untested."}, "notes": ["The band edges are the crystal's own, and leave out the face's states in the gap.", "The cut breaks 5.6 Ca–O (2.40 Å) and 5.6 Sb–O (1.99 Å) bonds per nm², for the two new faces together.", "The slab is bare and stoichiometric. A learned potential (PET-OMat) chose its cut and starting positions, from which r²SCAN relaxed it, with its middle held. A reconstruction may have been missed.", "The values leave out spin–orbit coupling.", "The remaining notes are on the crystal's structure and ground state.", "The gap in r²SCAN is typically 20 to 30% too narrow, by our tests."], "values": {"surface_energy_J_per_m2": 1.06, "ionisation_energy_eV": 8.03, "electron_affinity_eV": 4.37, "ionisation_energy_hse06_eV": 8.88, "electron_affinity_hse06_eV": 4.1, "gap_at_face_eV": 2.91, "filled_surface_states_above_valence_top_eV": 0.75, "tensile_surface_stress_averaged_over_directions_N_per_m": 1.0, "outer_atoms_move_out_from_slab_middle_A": {"O": -0.05}}, "structure": {"cell": {"a": 5.257, "c": 5.032}, "sites": [["Ca", "1a", 0, 0, 0], ["Sb", "2d", "1/3", "2/3", 0.5], ["O", "6k", 0.3682, 0, 0.2832]], "relaxed_in": "r²SCAN", "starting_structure": "a measured one from the Crystallography Open Database", "slab": {"atoms": 54, "thickness_A": 20.3, "surface_cell": {"a": 5.26, "b": 7.28, "gamma": 68.8}}}, "ground_state": {"method": "r²SCAN", "program": "dft", "energy_above_hull_meV_per_atom": 0, "magnetic_order": "none"}, "run_times": {"this_property": ["The learned potential PET-OMat, first guess at the structure, which DFT may not use (9 atoms): 9 s on 4 vCPUs (AMD EPYC).", "The learned potential PET-OMat, screening and relaxations of candidate slabs, 3 runs (at most 128 atoms): from 71 s (1 face) to 5.3 min (12 faces) on 16 vCPUs, summing to 7.8 min.", "r²SCAN relaxation in a fixed cell, 6 runs (cell with vacuum): from 20 s (54 atoms, 8 k-points, 5 steps) to 54 s (90 atoms, 8 k-points, 5 steps) on 16 vCPUs (AMD EPYC), summing to 3.1 min.", "r²SCAN single point (54 atoms, 12 k-points, cell with vacuum): 3 s on one H100 GPU.", "r²SCAN single point, 8 runs: from 4 s (18 atoms, 60 k-points) to 43 s (90 atoms, 8 k-points, cell with vacuum) on 16 vCPUs, summing to 2.6 min.", "r²SCAN single point, 3 runs: from 5 s (9 atoms, 96 k-points) to 30 s (36 atoms, 6 k-points, cell with vacuum) on 4 vCPUs (AMD EPYC), summing to 51 s.", "r²SCAN single point with band energies, 3 runs (cell with vacuum): from 46 s (54 atoms, 12 k-points, bands at 29 k-points) to 1.8 min (90 atoms, 8 k-points, bands at 22 k-points) on 16 vCPUs (AMD EPYC), summing to 3.6 min.", "r²SCAN single point with band energies (9 atoms, 4×4×4 k-mesh, bands at 1 k-point): 7 s on 4 vCPUs (AMD EPYC).", "HSE06 single point with band energies (9 atoms, 4×4×4 k-mesh, bands at 2 k-points): 8 s on 16 vCPUs (AMD EPYC 9R45).", "HSE06 single point, 3 runs (6 k-points, cell with vacuum): from 4.7 min (36 atoms) to 13 min (54 atoms) on 16 vCPUs (AMD EPYC), summing to 29 min.", "Together these used 12 vCPU-hours and 3 s of an H100.", "These runs were for 3 cuts of its faces together."]}}